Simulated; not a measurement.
{"material": "amorphous SiO₂/largely crystalline HfO₂ with an oxide layer of 75% Tc and 25% B", "family": "dipole layers between amorphous silica and largely crystalline hafnia", "design": {"dopant": "B", "codopant": "Tc", "share": 75}, "added_cations_1e14_per_cm2": {"B": 1.81, "Tc": 5.44}, "method": "Learned potentials made this structure. NEP89 quenched the two films, and PET-MAD relaxed them, and then, with every mass set to 25 u, melted the middle of the stack at 5000 K, held it at 3200 K for 4.5 ps, cooled it to 1400 K in 9 ps and then to 100 K, and relaxed it. r²SCAN at 500 eV (PAW, Γ point, dipole correction) then relaxed it for up to 12 steps, towards 0.12 eV/Å. Atoms tagged 0 stayed where the potentials put them, and those tagged 2 moved as one body. The undoped stacks' and crystalline oxides' values were calculated beforehand in the DFT code, with the same PAW files. A threshold shift is the vacuum step of a blank, which is the same stack with a layer of HfO₂, less this stack's. In trials with Tc alone, no chain of bonds joined the silica to the hafnia in 8 of 11 cells. The shift of such a cell is that of two separate faces with the oxide between them, and not of a bonded gate stack.", "check_against_measurements": "This method missed its check: for six elements, differences between mean shifts were 0.32 V off, where 0.25 was allowed and predicting no change gives 0.44. That supports a large change's direction, and not its size. The other quantities are unchecked. No measured shift was compared for B. No measured shift was compared for Tc.", "limits": "There is no silicon channel, gate metal or fixed charge, and the layer was put at the interface by hand. The potentials have no explicit long-range electrostatics. PET-MAD's energies favour large dipoles more than r²SCAN's do, so it probably exaggerates differences between layers. The slab's free faces can set its gap. The melt's height is fixed by an assumed volume for each oxide, which the added thickness mostly repeats.", "note": "This is one small glass. Its step scatters from glass to glass by 0.6 to 1.2 V, depending on the layer, so only the mean of many is a prediction. A state's shares are as the DFT code divides it among the atoms, and another division would give other shares.", "zero_of_the_shifts": "The blank only adds HfO₂ to HfO₂, which should shift nothing, yet its vacuum step lies 0.26 ± 0.05 V from that of the stack with no layer, for an unknown cause. So the zero of these shifts is unsure by about that much, and those from the blank were mostly more negative than the measured ones.", "left_out_of_the_mean_because": "the gap was under 0.2 eV", "r2SCAN": {"vacuum_step_hafnia_less_silica_eV": -2.515, "slab_gap_eV": 0.026, "highest_filled_state_shares": {"O": 0.95, "Si": 0.04, "Hf": 0.0, "Tc": 0.0, "B": 0.01}, "lowest_empty_state_shares": {"O": 0.45, "Si": 0.0, "Hf": 0.03, "Tc": 0.51, "B": 0.0}, "threshold_shift_V": 0.907, "largest_force_left_eV_per_angstrom": 0.09, "dopants": {"B": {"effective_coordination_number": 2.94, "oxygen_bond_angstrom": 1.371, "share_of_its_oxygens_on_Si": 0.5, "share_of_its_oxygens_on_Hf": 0.33}, "Tc": {"effective_coordination_number": 3.99, "oxygen_bond_angstrom": 1.728, "share_of_its_oxygens_on_Si": 0.04, "share_of_its_oxygens_on_Hf": 0.46}}, "Si_O_Si_bridges": 46, "oxygens_on_one_Si": 5, "O_O_bonds": 0}, "structure_from_the_learned_potentials": {"cell_angstrom": [10.5, 10.5, 31.0], "elements": "O O O Si O Si O Si O O O Si Si O Si O Si O O Si O O O Si Si O O O Si Si O Si O Si O Si O Si O Si O O Si O Si O O O O Si O O O O O O O O O O Si O Si O Si O O O O O Si O Hf Hf O Hf O O O O O O Hf O Hf Hf O Hf O Hf O O O O O Hf Hf Hf O O Hf O Hf O O O O Hf Hf O O O Hf O O O Hf O O Hf O O O Hf O O O O O O Hf O Hf O O O Hf O O Hf O O Hf O Tc O O O O O Tc O Tc B O O Tc O Tc O O O B O O O O Tc O O O O O O O O", "tags": "11101001101000111110100100000011100101010110010010110101001111001000111022211212212212111122111211121212112121212212112221222121211121221212122111111111111111111111111111111111", "positions_angstrom": [[2.639, 5.724, 9.728], [4.248, 2.03, 11.596], [4.462, 0.339, 9.593], [3.048, 6.274, 8.279], [5.872, 6.238, 9.954], [3.704, 4.766, 5.814], [3.866, 1.414, 7.324], [4.464, 0.458, 11.206], [0.511, 9.571, 11.894], [5.513, 8.206, 5.199], [9.208, 5.339, 12.404], [8.765, 9.824, 6.132], [5.03, 0.634, 8.141], [2.208, 0.648, 5.375], [2.03, 9.273, 11.287], [5.913, 10.392, 11.64], [5.683, 7.409, 8.838], [9.783, 7.283, 11.208], [8.298, 1.61, 9.728], [8.962, 6.721, 6.323], [4.119, 6.558, 11.911], [8.94, 5.704, 7.602], [10.147, 10.12, 5.287], [2.59, 6.07, 11.354], [7.987, 1.631, 8.118], [7.657, 6.452, 5.352], [0.04, 3.918, 8.76], [5.44, 9.821, 7.249], [5.764, 9.775, 5.642], [8.961, 4.293, 8.399], [3.279, 10.104, 11.939], [6.766, 9.098, 11.143], [0.435, 1.328, 8.846], [3.611, 1.467, 5.724], [2.461, 5.691, 5.211], [5.662, 6.423, 11.581], [8.666, 0.412, 7.321], [8.597, 2.86, 10.719], [1.766, 6.825, 7.457], [0.729, 10.234, 8.885], [6.324, 6.992, 7.396], [8.222, 4.216, 9.832], [2.93, 2.976, 11.54], [6.371, 1.542, 8.191], [6.106, 6.777, 5.791], [1.946, 2.26, 12.751], [8.414, 3.063, 7.469], [5.112, 5.533, 5.388], [2.003, 9.915, 9.793], [1.471, 6.856, 5.848], [6.385, 8.716, 9.568], [10.01, 9.338, 9.474], [4.819, 0.511, 5.047], [3.088, 4.477, 11.93], [8.879, 8.308, 6.728], [6.453, 5.252, 12.361], [3.632, 4.993, 7.434], [3.628, 3.132, 5.401], [2.179, 7.713, 11.249], [10.194, 2.733, 11.009], [9.783, 8.888, 11.032], [6.404, 7.806, 12.028], [1.202, 9.896, 5.794], [1.726, 8.403, 5.314], [7.836, 4.562, 12.78], [1.096, 9.805, 7.398], [4.09, 7.516, 8.477], [7.354, 10.024, 5.315], [7.835, 3.059, 12.106], [2.164, 2.757, 10.136], [0.628, 2.706, 9.67], [10.402, 6.494, 5.581], [4.055, 9.365, 25.519], [9.312, 9.36, 25.531], [5.202, 0.612, 25.953], [2.955, 9.256, 21.85], [9.394, 4.062, 22.033], [0.276, 2.36, 24.134], [5.323, 5.0, 15.714], [5.528, 5.864, 24.134], [5.198, 4.115, 25.948], [7.271, 7.569, 22.245], [4.051, 5.862, 25.518], [8.058, 2.36, 23.948], [5.68, 0.842, 20.45], [1.393, 0.612, 24.416], [4.412, 2.51, 20.278], [7.951, 9.418, 21.718], [3.554, 8.835, 19.599], [5.52, 4.181, 20.594], [0.279, 9.362, 24.136], [8.053, 5.864, 23.947], [9.378, 0.516, 21.772], [6.838, 4.086, 22.309], [1.674, 4.098, 22.316], [1.388, 7.611, 24.412], [0.416, 4.247, 20.64], [0.435, 0.815, 20.425], [1.215, 9.324, 20.601], [2.762, 0.617, 25.892], [8.354, 3.609, 18.871], [10.455, 7.607, 25.946], [3.224, 5.954, 21.799], [5.198, 7.613, 25.95], [8.583, 8.683, 17.977], [4.124, 0.424, 21.65], [8.016, 0.613, 25.91], [9.156, 4.162, 15.785], [4.052, 2.362, 25.521], [1.633, 0.728, 22.23], [2.801, 5.859, 23.93], [4.907, 0.478, 18.474], [1.389, 4.11, 24.414], [2.807, 9.373, 23.931], [9.257, 8.617, 20.266], [5.533, 9.365, 24.139], [3.005, 2.435, 21.803], [0.136, 5.505, 15.834], [2.758, 4.114, 25.887], [9.31, 2.358, 25.531], [0.273, 5.859, 24.131], [1.567, 7.569, 22.233], [8.013, 7.613, 25.904], [6.643, 4.113, 24.43], [10.455, 4.109, 25.949], [5.5, 6.832, 17.693], [2.805, 2.36, 23.93], [0.605, 7.459, 18.772], [2.759, 7.614, 25.882], [6.843, 0.716, 22.285], [8.321, 2.303, 21.855], [8.563, 2.847, 17.087], [9.307, 5.858, 25.53], [3.412, 9.267, 16.813], [8.012, 4.112, 25.904], [8.062, 9.37, 23.948], [8.089, 5.732, 21.832], [10.459, 0.609, 25.951], [4.18, 4.121, 22.187], [6.647, 0.614, 24.433], [1.59, 2.545, 20.31], [5.532, 2.362, 24.14], [6.642, 7.613, 24.431], [9.988, 4.647, 18.9], [8.126, 9.153, 16.24], [6.797, 9.733, 20.189], [7.878, 4.301, 14.373], [4.505, 5.764, 20.275], [7.843, 5.394, 16.996], [9.911, 6.336, 21.186], [1.439, 6.77, 15.88], [2.276, 6.798, 14.424], [6.067, 5.354, 17.165], [10.206, 6.119, 11.82], [7.411, 5.122, 20.044], [1.723, 5.902, 20.369], [3.471, 9.986, 18.317], [9.578, 2.464, 20.141], [1.675, 2.381, 14.508], [2.024, 0.91, 15.21], [2.688, 3.523, 15.177], [9.811, 0.005, 18.924], [9.21, 9.331, 19.022], [8.255, 7.788, 15.261], [9.063, 10.397, 15.623], [0.722, 8.286, 16.116], [6.518, 9.644, 16.255], [0.558, 7.537, 20.419], [5.823, 4.034, 18.314], [7.048, 2.404, 20.212], [2.535, 6.431, 17.117], [8.319, 9.466, 11.408], [4.119, 7.738, 22.095], [2.061, 0.42, 18.629], [0.019, 2.825, 14.866], [0.983, 5.686, 11.882]]}, "structure_after_r2SCAN": {"cell_angstrom": [10.5, 10.5, 31.0], "elements": "O O O Si O Si O Si O O O Si Si O Si O Si O O Si O O O Si Si O O O Si Si O Si O Si O Si O Si O Si O O Si O Si O O O O Si O O O O O O O O O O Si O Si O Si O O O O O Si O Hf Hf O Hf O O O O O O Hf O Hf Hf O Hf O Hf O O O O O Hf Hf Hf O O Hf O Hf O O O O Hf Hf O O O Hf O O O Hf O O Hf O O O Hf O O O O O O Hf O Hf O O O Hf O O Hf O O Hf O Tc O O O O O Tc O Tc B O O Tc O Tc O O O B O O O O Tc O O O O O O O O", "tags": "11101001101000111110100100000011100101010110010010110101001111001000111022211212212212111122111211121212112121212212112221222121211121221212122111111111111111111111111111111111", "positions_angstrom": [[2.627, 5.743, 9.74], [4.245, 2.038, 11.609], [4.447, 0.344, 9.595], [3.048, 6.274, 8.279], [5.896, 6.228, 9.934], [3.704, 4.766, 5.814], [3.866, 1.414, 7.324], [4.453, 0.465, 11.2], [0.494, 9.524, 11.884], [5.513, 8.206, 5.199], [9.216, 5.355, 12.467], [8.765, 9.824, 6.132], [5.03, 0.634, 8.141], [2.208, 0.648, 5.375], [2.025, 9.26, 11.303], [5.889, 10.38, 11.653], [5.684, 7.409, 8.824], [9.742, 7.269, 11.185], [8.302, 1.619, 9.734], [8.962, 6.721, 6.323], [4.146, 6.444, 11.902], [8.94, 5.704, 7.602], [10.147, 10.12, 5.287], [2.585, 6.041, 11.364], [7.987, 1.631, 8.118], [7.657, 6.452, 5.352], [0.04, 3.918, 8.76], [5.44, 9.821, 7.249], [5.764, 9.775, 5.642], [8.961, 4.293, 8.399], [3.249, 10.136, 11.934], [6.744, 9.093, 11.138], [0.458, 1.304, 8.882], [3.611, 1.467, 5.724], [2.461, 5.691, 5.211], [5.698, 6.394, 11.553], [8.666, 0.412, 7.321], [8.608, 2.864, 10.725], [1.766, 6.825, 7.457], [0.731, 10.209, 8.882], [6.324, 6.992, 7.396], [8.24, 4.222, 9.848], [2.91, 2.953, 11.546], [6.371, 1.542, 8.191], [6.106, 6.777, 5.791], [1.924, 2.203, 12.745], [8.414, 3.063, 7.469], [5.112, 5.533, 5.388], [1.996, 9.812, 9.784], [1.471, 6.856, 5.848], [6.371, 8.714, 9.571], [9.991, 9.335, 9.465], [4.819, 0.511, 5.047], [2.996, 4.453, 11.985], [8.879, 8.308, 6.728], [6.483, 5.242, 12.357], [3.632, 4.993, 7.434], [3.628, 3.132, 5.401], [2.258, 7.704, 11.398], [10.206, 2.736, 11.011], [9.754, 8.875, 11.008], [6.368, 7.8, 12.021], [1.202, 9.896, 5.794], [1.726, 8.403, 5.314], [7.852, 4.551, 12.817], [1.096, 9.805, 7.398], [4.09, 7.516, 8.477], [7.354, 10.024, 5.315], [7.875, 3.057, 12.137], [2.168, 2.762, 10.135], [0.629, 2.703, 9.663], [10.402, 6.494, 5.581], [4.283, 9.55, 25.752], [9.54, 9.545, 25.764], [5.43, 0.797, 26.186], [3.222, 9.418, 22.101], [9.622, 4.254, 22.261], [0.503, 2.545, 24.368], [5.398, 5.384, 15.986], [5.755, 6.049, 24.367], [5.426, 4.3, 26.181], [7.505, 7.755, 22.476], [4.279, 6.047, 25.752], [8.286, 2.546, 24.181], [5.93, 1.024, 20.671], [1.621, 0.797, 24.65], [4.648, 2.673, 20.506], [8.177, 9.6, 21.936], [3.702, 8.916, 19.875], [5.742, 4.361, 20.793], [0.506, 9.547, 24.369], [8.281, 6.049, 24.18], [9.599, 0.704, 21.985], [7.068, 4.272, 22.526], [1.922, 4.327, 22.53], [1.616, 7.796, 24.646], [0.642, 4.397, 20.877], [0.662, 1.006, 20.644], [1.391, 9.457, 20.9], [2.99, 0.802, 26.125], [8.616, 3.83, 19.061], [10.683, 7.792, 26.179], [3.461, 6.115, 22.057], [5.425, 7.798, 26.183], [8.854, 8.816, 18.197], [4.372, 0.581, 21.873], [8.244, 0.798, 26.143], [9.185, 4.216, 15.813], [4.28, 2.547, 25.754], [1.872, 0.91, 22.442], [3.029, 6.044, 24.163], [5.094, 0.551, 18.744], [1.617, 4.295, 24.647], [3.034, 9.558, 24.164], [9.487, 8.764, 20.493], [5.761, 9.55, 24.372], [3.249, 2.604, 22.03], [0.217, 5.475, 15.925], [2.986, 4.298, 26.12], [9.538, 2.543, 25.764], [0.501, 6.044, 24.364], [1.82, 7.72, 22.473], [8.24, 7.798, 26.137], [6.871, 4.298, 24.663], [10.683, 4.294, 26.182], [5.837, 7.122, 18.022], [3.033, 2.545, 24.163], [0.842, 7.685, 19.009], [2.987, 7.799, 26.115], [7.07, 0.916, 22.502], [8.541, 2.496, 22.079], [8.797, 3.021, 17.297], [9.535, 6.043, 25.763], [3.493, 9.408, 17.101], [8.24, 4.296, 26.137], [8.29, 9.555, 24.182], [8.298, 5.915, 22.056], [10.687, 0.794, 26.184], [4.426, 4.286, 22.421], [6.875, 0.798, 24.667], [1.834, 2.738, 20.548], [5.76, 2.548, 24.373], [6.87, 7.798, 24.664], [10.223, 4.88, 19.174], [8.427, 9.3, 16.448], [7.037, 9.907, 20.41], [7.862, 4.33, 14.426], [4.713, 5.947, 20.521], [7.994, 5.496, 17.15], [10.14, 6.563, 21.465], [1.539, 6.723, 15.958], [2.322, 6.763, 14.476], [6.231, 5.622, 17.406], [10.176, 6.129, 11.823], [7.64, 5.304, 20.258], [1.955, 6.139, 20.566], [3.64, 10.091, 18.61], [9.832, 2.663, 20.373], [1.577, 2.358, 14.483], [1.838, 0.892, 15.228], [2.603, 3.476, 15.173], [10.049, 0.158, 19.168], [9.455, 9.473, 19.242], [8.465, 7.924, 15.475], [9.43, 10.491, 15.831], [0.848, 8.235, 16.262], [6.857, 9.896, 16.477], [0.814, 7.702, 20.671], [5.922, 4.291, 18.529], [7.293, 2.593, 20.405], [2.655, 6.345, 17.167], [8.297, 9.45, 11.406], [4.364, 7.903, 22.378], [2.279, 0.582, 18.994], [-0.077, 2.874, 14.774], [0.963, 5.72, 11.866]]}, "run_times": ["melt and quench of 2 cells with the learned potential PET-MAD, 64 runs (176 atoms): 3,810 to 7,221 s each on 4 vCPUs (AMD EPYC).", "r²SCAN relaxation, 127 runs (176 atoms): 197 to 989 s each on 16 vCPUs (AMD EPYC, Intel Xeon).", "HSE06 single point, 3 runs (176 atoms): 1,290 to 1,454 s each on 16 vCPUs (AMD EPYC, Intel Xeon)."]}